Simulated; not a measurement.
{"fragment": "CH3C(CH2)CH3", "formula": "C4H8", "face": "Ru(0001)", "about": "Part of a network of reactions for the thermal atomic layer deposition of Ru on itself. The slab was cut from the crystal at rev-vdW-DF2's lattice (a = 2.711, c = 4.276 Å), and is 6.4 Å thick, with its lowest 50% of atoms held. In rev-vdW-DF2's tests of this slab with Cl, CO and an adatom, a finer k-mesh than the energies' moved an energy of adsorption by up to 0.01 eV (0.5%), a wider cell (where the site was the same) by 0.01 eV (0.6%), and more held layers by 0.07 eV (3.3%), where the percentages are of those energies' mean size.", "method": "Plane-wave PAW DFT. rev-vdW-DF2 made the structures and vibrations, from starts that learned potentials proposed, and r²SCAN+rVV10, optB88-vdW and RPBE are single points on those structures. optB88-vdW is close kin to rev-vdW-DF2, so their agreement shows little, and RPBE has no dispersion, so it binds large fragments too weakly. A star marks what is adsorbed. Each fragment is alone in its cell on a clean face, where a film that grows is crowded and rough. Energies are electronic, with no zero-point energy unless they say so. The slab is Ru64, with its lowest 32 atoms held, in a cell of 1.02 nm² by 22.5 Å, with a dipole correction. Its k-mesh is 2×2 shifted for structures and 3×3 shifted for energies, which are extrapolated from a Gaussian smearing of 0.2 eV. Each energy had a search for lower electronic states. rev-vdW-DF2's also tested for a magnet, and the other methods have spin only where it found one. Free molecules and solids were relaxed in rev-vdW-DF2 too, in cells and meshes of their own, and each method has one cutoff for them and the slab. Atoms count as bonded within 1.22 times the sum of their covalent radii plus 0.1 Å, and hollows of different stacking aren't told apart. Wavenumbers are with the slab held still, so by the reduced mass the stretch of a bond to one of its atoms is too low, by up to about half where that atom is much the lighter.", "search": "The learned potential PET-MAD relaxed 56 starts, which were made by docking it at random sites. It then tried 32 changes to the lowest. Another learned potential relaxed 96 more starts. DFT relaxed 3 of the proposed structures.", "known_errors": ["Against 9 binding energies of H, O and small molecules on Ru, Rh and Ir, derived from measurements, the mean absolute error was 0.33 eV (29% of the mean size) in rev-vdW-DF2, 0.49 (43%) in r²SCAN+rVV10, 0.33 (29%) in optB88-vdW and 0.29 (25%) in RPBE. In rev-vdW-DF2, all of them were too strong. RPBE's error is mostly that of NH₃ and two alkanes, which it binds too weakly or not at all. In rev-vdW-DF2, 7 differences between them of over 0.2 eV (0.61 on average) were 25% off, and 100% had the right sign. So rev-vdW-DF2 missed our pass mark (0.2 eV and 25%, with differences under 50% off and 85% right in sign). Trends between faces are barely tested. No measured case had a halogen, a precursor or a large ligand, or was on Mo or a compound.", "A random 75 early fragments were searched again, about three times as hard and from another seed. In rev-vdW-DF2 that found a state over 0.1 eV lower (3% of a mean formation energy) in 6 of them, by at most 0.8 eV. The larger ones among them had had about 50 to 65 starts on PET-MAD, where later ones have 112."], "adsorption_energy_eV": {"reaction": "CH3C(CH2)CH3(g) → CH3C(CH2)CH3*", "rev-vdW-DF2": -1.48, "r²SCAN+rVV10": -1.8, "optB88-vdW": -1.35, "RPBE": -0.14, "range": "1.66 eV, 139% of their mean size (0.45 eV without RPBE)", "signs": "agree"}, "formation_energy_eV": {"reaction": "4 CH4(g) → CH3C(CH2)CH3* + 4 H2(g)", "rev-vdW-DF2": 1.82, "r²SCAN+rVV10": 1.9, "optB88-vdW": 1.92, "RPBE": 3.53, "range": "1.71 eV, 75% of their mean size (0.10 eV without RPBE)", "signs": "agree"}, "desorption": {"about": "Whole, by detailed balance with an ideal gas, assuming that every collision sticks with no barrier, on 15 sites a nm². It may react sooner. The adsorbate's atoms vibrate harmonically on a rigid slab, with imaginary modes and those under 50 cm⁻¹ raised to that, which understates the entropy of what is loosely bound.", "°C": [200, 300, 400], "rev-vdW-DF2_zero_point_change_on_adsorbing_eV": -0.06, "free_energy_of_adsorption_at_10_Pa_eV": {"rev-vdW-DF2": [-0.22, 0.05, 0.32], "r²SCAN+rVV10": [-0.54, -0.26, 0.01], "optB88-vdW": [-0.09, 0.18, 0.45]}, "log10_rate_constant_per_s": {"rev-vdW-DF2": [1.7, 4.5, 6.4], "r²SCAN+rVV10": [-1.7, 1.7, 4.0], "optB88-vdW": [3.1, 5.6, 7.3], "range": [4.8, 3.9, 3.3]}, "unbound_at_this_structure_or_too_weakly_bound_for_a_rate_in": ["RPBE"]}, "in_rev-vdW-DF2": {"bonded": "C to 3 Ru; H to 1 Ru (×2); C to 1 Ru", "bonds_to_the_slab_Å": {"C1–Ru(s)": [2.19, 2.32, 2.33], "H2–Ru(s)": [2.02], "H3–Ru(s)": [2.0], "C4–Ru(s)": [2.17]}, "own_bonds_Å": {"C1–H2": 1.15, "C1–H3": 1.15, "C1–C4": 1.47, "C4–C5": 1.51, "C4–C9": 1.51}, "bader_charge_e": -0.28, "bader_charges_e": {"C1": -0.31, "C4": -0.07, "C5": 0.02, "C9": 0.02}, "work_function_eV": {"clean": 5.3, "with_it": 4.5}, "d_band_centre_of_the_bonded_atoms_when_clean_eV": -1.46, "largest_move_of_a_slab_atom_Å": 0.1, "wavenumbers_cm-1": "63 99 143 207 222 261 276 346 388 449 465 710 768 919 953 968 1022 1049 1109 1190 1219 1273 1340 1355 1385 1404 1411 1430 2423 2479 2847 2860 2907 2913 2979 2981", "poses_and_their_eV_above_it_on_the_structures_mesh": [["C to 3 Ru; H to 1 Ru (×2); C to 1 Ru", 0.0], ["C to 3 Ru; C to 1 Ru", 0.0]], "structure_Å": "C1 0.00 0.00 1.69; H2 -0.07 1.11 1.97; H3 -1.00 -0.49 1.96; C4 1.16 -0.68 2.27; C5 0.92 -2.01 2.95; H6 1.83 -2.62 2.97; H7 0.60 -1.85 4.00; H8 0.12 -2.60 2.45; C9 2.19 0.17 2.98; H10 3.18 -0.32 2.99; H11 1.88 0.33 4.03; H12 2.31 1.17 2.51; Ru(s) 1.31 -0.75 0.10; Ru(s) -0.06 1.63 0.02; Ru(s) -1.44 -0.75 0.02"}, "run_times": ["a search for a fragment's poses with the learned potential PET-MAD (76 atoms): 147 s on 16 vCPUs (AMD EPYC).", "relaxations with a learned potential, and not DFT (76 atoms): 12 s on one shared H100.", "rev-vdW-DF2 relaxation of a slab, 4 runs (64 to 76 atoms): 29 to 142 s each on 16 vCPUs (AMD EPYC).", "rev-vdW-DF2 single point on a slab, with a search for lower electronic states, 3 runs (64 to 76 atoms): 16 to 310 s each on 16 vCPUs (AMD EPYC).", "r²SCAN+rVV10 single point on a slab, with a search for lower electronic states, 2 runs (64 to 76 atoms): 120 to 130 s each on 16 vCPUs (AMD EPYC).", "optB88-vdW single point on a slab, with a search for lower electronic states, 2 runs (64 to 76 atoms): 32 to 65 s each on 16 vCPUs (AMD EPYC, Intel Xeon).", "RPBE single point on a slab, with a search for lower electronic states, 2 runs (64 to 76 atoms): 24 to 35 s each on 16 vCPUs (AMD EPYC).", "rev-vdW-DF2 force constants of an adsorbate by finite differences in the DFT code, 2 runs (76 atoms): 390 to 534 s each on 16 vCPUs (AMD EPYC)."]}